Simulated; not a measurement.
{"material": "perovskite SrTiO₃ with 4 Ba for Sr in 8 formula units, with its cations in a quasi-random order, as a (001) film clamped to the lattice of LaNiO₃", "wanted": "its permittivity, soft modes and gap, as a capacitor's dielectric", "series": ["perovskite SrTiO₃ with 4 Ba for Sr in 8 formula units, with its cations in a quasi-random order, as a (001) film clamped to the lattice of an electrode: the electrode changes", "perovskite SrTiO₃ with n times 1 Ba for Sr, with its cations in a quasi-random order, as a (001) film clamped to the lattice of LaNiO₃: the share changes", "perovskite SrTiO₃ with 4 M for Sr in 8 formula units, with its cations in a quasi-random order, as a (001) film clamped to the lattice of LaNiO₃: M changes"], "method": "Plane-wave PAW DFT in VASP 6.6.1 (a patched build, r10), at 0 K and without spin, in a neutral periodic cell, Sr₄Ba₄Ti₈O₂₄. It has a cutoff of 600 eV, mostly the GW potentials, a correction for Pulay stress, and 8 k-points, moved a quarter of a step off Γ. Its cations' order is the one in that cell whose pair correlations are nearest to a random alloy's. The learned potential PET-MAD searched for distortions from 33 shaken starts, and PBEsol relaxed its lowest minimum. As the cell repeats, its added Ba atoms form an endless network of sites under 4 Å apart. Each functional relaxed the atoms and the lattice itself, and went on downhill wherever a vibration at Γ was unstable, alone or with a strain, whose stiffness was taken from the learned potential. So only distortions with this cell's period were tried. The film is a bulk cell with no surfaces, which can stretch and shear out of its plane. Its strain is counted from the stress-free cell's lattice in the same functional, made cubic at its own volume, and is positive in tension. The electrode gives only its lattice, which is relaxed in that functional without spin. The misfit is between the two crystals' lattices, each averaged to its ideal phase's symmetry. Force constants are by central differences: along all 117 directions in PBEsol, and along the soft and polar ones (16 in r²SCAN+rVV10 and 18 in the LDA) in the others, with PBEsol's between the rest. Optical permittivities and Born charges are by perturbation theory, which VASP doesn't have for meta-GGAs. So each permittivity that is labelled r²SCAN+rVV10 has that functional's structure and forces, but PBEsol's optical part and Born charges on that structure. For fields of 1 MV/cm, the atoms are relaxed at fixed strain under the field's forces on their zero-field Born charges, with the symmetry that the field leaves. Gaps are on a finer mesh through Γ. A hybrid's is for the r²SCAN+rVV10 structure, as PBEsol's gap there plus the hybrid's change from it on a coarse mesh. The dielectric-dependent hybrid is PBE0 with its share of exact exchange set to 1 over PBEsol's mean optical permittivity there.", "definitions": "Permittivities are relative and at fixed strain, for one domain with classical ions at 0 K, and have no part from moving walls, hopping defects or carriers. a, b and c are the conventional axes of the ideal perovskite structure, as this cell deforms them. Where it shears them, values along a, b and c are along the three perpendicular directions that lie nearest to them. A mean is a third of the trace. A numerical range is for every force constant being 0.1 eV/Å² stiffer or softer, and a permittivity is given as over a value where a direction that carries a dipole is too flat to resolve. The permittivity between two fields is the change in electric displacement over the change in field, each applied to the relaxed cell. An axis's soft mode is the lowest transverse vibration that gives at least a tenth of the ions' permittivity along it, or else the one that gives most. Where several give about a tenth, a slight change in the forces can change which that is. Even with no strain, a film's plane can split equal vibrations, and so their share. A negative frequency is an imaginary one. A polar distortion is one that allows a polarisation which the ions on their ideal sites wouldn't, and may be only a dopant's off-centring. Shifts are from the nearest ideal sites, less the anions' mean shift. Their polarisation has no part from the electrons, and includes that of the atoms that move around a dopant or vacancy, which isn't ferroelectricity. Space groups hold within 0.012 Å, and coordinations are Hoppe's effective ones. A cell's framework is the bonds of the cations on Ti's sites, up to 1.3 times each one's mean length. The cell counts as its phase while it keeps most of the ideal framework's bonds, gains few others, and keeps roughly its shape, so it may be tilted, distorted, or rebuilt around a dopant.", "known_errors": ["Against measurements, where the first method is judged by marks that were set beforehand. In these checks alone, a cell with any polar distortion counts as having a 1/ε of 0, since none of the measured crystals is ferroelectric.", "1/ε of titanates and KTaO₃ at room temperature, in r²SCAN+rVV10, PBEsol and the LDA: 5 values are off by a mean 46%, 61% and 32%, or with signs −43%, −61% and −12% (mark 20%). That misses. Scored again afterwards, with each polar cell's own permittivity: 5 values are off by a mean 36%, 42% and 32%, or with signs −33%, −41% and −12%.", "1/ε of rutile, titanates and BaZrO₃ under 50 K, in r²SCAN+rVV10, PBEsol and the LDA: 6 values are off by a mean 32%, 49% and 31%, or with signs −27%, −49% and −2.7% (mark 20%). That misses.", "1/ε between undoped oxides or their axes, in r²SCAN+rVV10, PBEsol and the LDA: 20 changes are off by 23%, 24% and 26% of their mean size (mark 50%); the sign is right in 20, 20 and 20 of 20 (mark 80%). That passes. Scored again afterwards, with each polar cell's own permittivity: 20 changes are off by 24%, 26% and 26% of their mean size; the sign is right in 20, 19 and 20 of 20.", "1/ε with doping or alloying, in rutile, perovskites and MgO, where Al in rutile has only a sign, in r²SCAN+rVV10, PBEsol and the LDA: 7 changes are off by 132%, 122% and 136% of their mean size (mark 50%); the sign is right in 8, 5 and 7 of 10 (mark 80%). That misses. Scored again afterwards, with each polar cell's own permittivity: 7 changes are off by 62%, 72% and 63% of their mean size; the sign is right in 8, 6 and 7 of 10.", "Whether a crystal, alloy or strained film is ferroelectric when cold, in r²SCAN+rVV10, PBEsol and the LDA: it's right in 17, 15 and 17 of 19 (mark 80%). That passes.", "Anatase's soft mode under strain, with no measurement on strained rutile, in r²SCAN+rVV10, PBEsol and the LDA: 3 changes are off by 113%, 121% and 62% of their mean size (mark 50%); the sign is right in 3, 3 and 3 of 3 (mark 100%). That misses.", "SrTiO₃'s permittivity between ±1 MV/cm at room temperature, from a fit that is probably extrapolated, and which of two directions in rutile a field lowers more, in r²SCAN+rVV10, PBEsol and the LDA: 1 value is off by 39%, 54% and 17%, or with signs 39%, 54% and 17% (mark 30%); the sign is right in 1, 1 and 1 of 1 (mark 100%). That misses.", "Undoped oxides' soft modes at room temperature, in r²SCAN+rVV10, PBEsol and the LDA: 11 values are off by a mean 17%, 27% and 15%, or with signs −14%, −27% and −9% (mark 15%). That misses.", "Lattice constants from rutile to RuO₂, IrO₂ and SnO₂, in r²SCAN+rVV10, PBEsol and the LDA: 6 changes are off by 10%, 17% and 16% of their mean size (mark 20%); the sign is right in 6, 6 and 6 of 6 (mark 100%). That passes.", "Undoped oxides' lattice constants at room temperature, in r²SCAN+rVV10, PBEsol and the LDA: 12 values are off by a mean 0.2%, 0.3% and 1.2%, or with signs −0.2%, −0.3% and −1.2% (mark 0.5%). That passes.", "Undoped oxides' optical permittivity, which for the first method is PBEsol's on its structure, in r²SCAN+rVV10, PBEsol and the LDA: 7 values are off by a mean 15%, 16% and 15%, or with signs 15%, 16% and 15% (mark 10%). That misses.", "Undoped oxides' gaps, mostly optical ones, in HSE06, the dielectric-dependent hybrid, r²SCAN+rVV10, PBEsol and the LDA: 18 values are off by a mean 8%, 6%, 29%, 42% and 40%, or with signs −2.6%, 3.0%, −29%, −42% and −40% (mark 10%); 11 changes are off by 38%, 20%, 38%, 48% and 43% of their mean size (mark 50%); the sign is right in 10, 11, 10, 9 and 10 of 11 (mark 80%). That passes.", "Undoped SrTiO₃ is slightly ferroelectric here in r²SCAN+rVV10 and PBEsol, but not in the LDA, so a change that undoes this can raise its permittivity. The real crystal isn't polar even when cold, because of its ions' quantum motion, which is left out here.", "A ferroelectric cell's permittivity is that of one frozen domain. So a dopant or strain that makes it more polar can lower it here, and yet raise it at room temperature, by bringing the Curie point nearer. No such permittivity has a check against measurements.", "A finer k-mesh moved a soft mode's force constant by up to 0.1 eV/Å² in rutile, anatase and SrTiO₃, which is about 3% of a permittivity of 100, and 30% of one of 1,000. Equivalent axes can differ by as much. Four cases were repeated whole on finer meshes, which moved their gaps by under 1%.", "In the first 63 repeats in Quantum ESPRESSO, with other potentials, PBEsol's 1/ε differed by a median 3%. Soft crystals differed more: KTaO₃'s permittivity was about 330 here and 2,500 there, and BaO's 109 and 75.", "A doped cell is one arrangement, and not an average over them. So the arrangement, and the cell's shape, can decide the sign of a change, and of a trend with the share.", "The learned potential slightly favours polar forms. Of the first 135 cells that were searched again from another seed, two ended lower, by 1 and 4 meV per formula unit. "], "doubts": ["Some of these results are doubtful; see the notes after them."], "static_permittivity_normal_to_the_film": {"r²SCAN+rVV10": 19.2, "PBEsol": 18.6, "LDA": 21.1}, "static_permittivity_along_a_b_c": {"r²SCAN+rVV10": [46.8, 46.8, 19.2], "PBEsol": [46.3, 46.3, 18.6], "LDA": [43.9, 43.9, 21.1]}, "mean_static_permittivity": {"r²SCAN+rVV10": 37.6, "PBEsol": 37.0, "LDA": 36.3}, "optical_permittivity_along_a_b_c": {"PBEsol on the r²SCAN+rVV10 structure": [5.96, 5.96, 5.0], "PBEsol": [5.87, 5.87, 4.95], "LDA": [6.05, 6.05, 5.12]}, "normal to the film": {"static_permittivity's_numerical_range": {"r²SCAN+rVV10": [18.9, 19.5], "PBEsol": [18.4, 18.9], "LDA": [20.6, 21.7]}, "permittivity_between_fields_of_±1_MV_per_cm": {"r²SCAN+rVV10": 19.2, "PBEsol": 18.6, "LDA": 21.2}, "polarisation_gained_in_each_field_uC_per_cm2": {"r²SCAN+rVV10": [1.58, 1.65], "PBEsol": [1.54, 1.58], "LDA": [1.73, 1.84]}, "energy_stored_in_each_field_J_per_cm3": {"r²SCAN+rVV10": [0.79, 0.83], "PBEsol": [0.77, 0.79], "LDA": [0.86, 0.93]}}, "soft_mode_along_a_b_c_per_cm": {"r²SCAN+rVV10": [224, 224, 172], "PBEsol": [217, 217, 164], "LDA": [227, 227, 174]}, "its_share_of_the_ions'_permittivity": {"r²SCAN+rVV10": [0.64, 0.64, 0.5], "PBEsol": [0.59, 0.59, 0.57], "LDA": [0.59, 0.59, 0.39]}, "the_cell's_lowest_and_highest_optical_vibration_per_cm": {"PBEsol": [76, 835]}, "gap_eV": {"r²SCAN+rVV10": 2.37, "PBEsol": 1.97, "LDA": 1.94, "HSE06": 3.53, "dielectric-dependent hybrid": 3.59}, "dielectric-dependent_hybrid's_share_of_exact_exchange": 0.177, "space_group": {"r²SCAN+rVV10": "P4_2mc, with a polar distortion", "PBEsol": "P4_2mc, with a polar distortion", "LDA": "P4_2mc, with a polar distortion"}, "a_b_c_A": {"r²SCAN+rVV10": [3.806, 3.806, 4.239], "PBEsol": [3.796, 3.796, 4.272], "LDA": [3.759, 3.759, 4.165]}, "angles_deg": {"r²SCAN+rVV10": [90.0, 90.0, 90.0], "PBEsol": [90.0, 90.0, 90.0], "LDA": [90.0, 90.0, 90.0]}, "volume_per_formula_unit_A3": {"r²SCAN+rVV10": 61.4, "PBEsol": 61.55, "LDA": 58.85}, "mean_polar_shift_of_Ti_along_a_b_c_A": {"r²SCAN+rVV10": [0.0, 0.0, 0.28], "PBEsol": [0.0, 0.0, 0.308], "LDA": [0.0, 0.0, 0.264]}, "polarisation_of_the_ions'_shifts_by_formal_charges_uC_per_cm2": {"r²SCAN+rVV10": 42.2, "PBEsol": 47.6, "LDA": 41.8}, "mean_angle_at_the_anions_that_join_octahedra_deg": {"r²SCAN+rVV10": 167.3, "PBEsol": 165.8, "LDA": 167.4}, "as_a_film": {"normal_along_a_b_c": [0.0, 0.0, 1.0], "electrode's_a_A": {"r²SCAN+rVV10": [3.806], "PBEsol": [3.796], "LDA": [3.759]}, "strain_of_a_that_sets_the_plane_percent": {"r²SCAN+rVV10": [-3.66], "PBEsol": [-3.69], "LDA": [-3.65]}, "mean_stress_in_the_plane_GPa": {"r²SCAN+rVV10": -8.8, "PBEsol": -7.3, "LDA": -10.5}, "energy_over_the_stress-free_cell_meV_per_formula_unit": {"r²SCAN+rVV10": 125.4, "PBEsol": 114.7, "LDA": 152.7}}, "what_explains_them_in_r²SCAN+rVV10": {"by_element": {"Sr": {"mean_bond_A": 2.671, "shortest_bond_A": 2.562, "coordination": 9.7, "largest_shift_A": 0.36, "mean_PBEsol_born_charge_along_a_b_c_e": [2.58, 2.58, 2.68]}, "Ba": {"mean_bond_A": 2.803, "shortest_bond_A": 2.715, "coordination": 11.6, "largest_shift_A": 0.19, "mean_PBEsol_born_charge_along_a_b_c_e": [2.68, 2.68, 3.0]}, "Ti": {"mean_bond_A": 1.896, "shortest_bond_A": 1.81, "coordination": 5.0, "largest_shift_A": 0.28, "mean_PBEsol_born_charge_along_a_b_c_e": [6.82, 6.82, 4.57]}, "O": {"largest_shift_A": 0.13, "mean_PBEsol_born_charge_along_a_b_c_e": [-3.15, -3.15, -2.47]}}, "framework's_bonds": {"ideal": 48, "lost": 0, "new": 0}, "valence_edge": {"over_the_mean_potential_at_the_oxygen_cores_eV": 122.49, "elements'_shares": {"O": 0.99}}, "conduction_edge": {"over_the_mean_potential_at_the_oxygen_cores_eV": 124.86, "elements'_shares": {"Ti": 0.96}}}, "changes": {"from": "perovskite SrTiO₃ with 4 Ba for Sr in 8 formula units, with its cations in a quasi-random order, as a (001) film at 0% biaxial strain", "1000 over the static permittivity normal to the film": {"r²SCAN+rVV10": 42.4, "PBEsol": 44.4, "LDA": 43.4, "methods_agree_on_the_sign": "yes"}, "1000 over the mean static permittivity": {"r²SCAN+rVV10": 17.4, "PBEsol": 18.2, "LDA": 23.7, "methods_agree_on_the_sign": "yes"}, "the permittivity between fields of ±1 MV/cm normal to the film": {"r²SCAN+rVV10": -253.8, "PBEsol": -263.4, "LDA": -234.8, "methods_agree_on_the_sign": "yes"}, "the gap, in eV": {"r²SCAN+rVV10": -0.14, "PBEsol": -0.15, "LDA": -0.01, "HSE06": -0.09, "dielectric-dependent hybrid": 0.01, "methods_agree_on_the_sign": "too close to tell"}}, "second_code": {"method": "PBEsol in Quantum ESPRESSO 7.5, with PseudoDojo's norm-conserving potentials at 100 Ry, on VASP's PBEsol structure and k-points. It has its own optical permittivity, Born charges and forces, with the ions free only along VASP's responses to fields. A negative inverse means that this structure is unstable there.", "1000_over_each_principal_static_permittivity": {"VASP": [21.6, 21.6, 53.7], "Quantum ESPRESSO": [22.2, 22.2, 54.9]}, "mean_optical_permittivity": {"VASP": 5.56, "Quantum ESPRESSO": 5.51}, "its_pressure_less_VASP's_GPa": -0.1}, "r²SCAN+rVV10_structure": {"cell_A": [[7.611, 0.0, 0.0], [0.0, 7.611, 0.0], [0.0, 0.0, 8.478]], "fractional_positions": {"Sr": "0.0000 0.0000 0.0209; 0.0000 0.0000 0.5209; 0.0000 0.5000 0.5295; 0.5000 0.0000 0.0295", "Ba": "0.0000 0.5000 0.0064; 0.5000 0.0000 0.5064; 0.5000 0.5000 0.0102; 0.5000 0.5000 0.5102", "Ti": "0.2452 0.2499 0.2706; 0.2499 0.2452 0.7706; 0.2452 0.7501 0.2706; 0.2499 0.7548 0.7706; 0.7548 0.2499 0.2706; 0.7501 0.2452 0.7706; 0.7548 0.7501 0.2706; 0.7501 0.7548 0.7706", "O": "0.2534 0.2340 0.9838; 0.0000 0.2439 0.2292; 0.2506 0.0000 0.2432; 0.2340 0.2534 0.4838; 0.0000 0.2506 0.7432; 0.2439 0.0000 0.7292; 0.2534 0.7660 0.9838; 0.0000 0.7561 0.2292; 0.2468 0.5000 0.2383; 0.2340 0.7466 0.4838; 0.0000 0.7494 0.7432; 0.2489 0.5000 0.7469; 0.7466 0.2340 0.9838; 0.5000 0.2489 0.2469; 0.7494 0.0000 0.2432; 0.7660 0.2534 0.4838; 0.5000 0.2468 0.7383; 0.7561 0.0000 0.7292; 0.7466 0.7660 0.9838; 0.5000 0.7511 0.2469; 0.7532 0.5000 0.2383; 0.7660 0.7466 0.4838; 0.5000 0.7532 0.7383; 0.7511 0.5000 0.7469"}}, "notes_on_the_results": {"doubts": ["The functionals end in different forms of the perovskite cell, whose framework's bonds number 48 in r²SCAN+rVV10, 40 in PBEsol and 48 in the LDA.", "The dopants have one of several orientations to the film, the same at every strain. In the stress-free cell, PBEsol's permittivity is 93.8 normal to this plane, and 93.8 to 127 over the planes that are equivalent without dopants or distortions.", "In r²SCAN+rVV10, PBEsol and the LDA the cell is polar, so its permittivity may be a frozen ferroelectric's, and far from that at room temperature."]}, "run_times": ["a search with the learned potential PET-MAD, 3 runs (20 to 40 atoms): 127 to 214 s each on 16 vCPUs (AMD EPYC).", "PBEsol permittivity and Born charges by perturbation theory in Quantum ESPRESSO (40 atoms): 2,498 s on 32 vCPUs (AMD EPYC).", "PBEsol forces on displaced atoms in Quantum ESPRESSO, 3 runs (40 atoms): 562 to 1,327 s each on 32 vCPUs (AMD EPYC, Intel Xeon)."]}